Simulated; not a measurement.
{"series": "A metal's adatom takes a ligand from the terrace and desorbs (the metal and its face: Ru on Ru(10-10); the element that it takes: F; the atoms of that element that it already has: 0; the atoms of that element on the cell's terrace: 4)", "what_changes": "its other ligands, which are O atoms", "about": "These values are gathered from the members' own records, and the series may have further members that aren't given here. A pair of members is compared in the methods that have both. The methods disagree on it if two put it in opposite orders, each by more than any stated margin, and it's otherwise too close to tell if one is within that margin. Signs are counted likewise. A percentage is null where the mean size is within the margin. Agreement between methods doesn't show that they're right.", "quantities": [{"quantity": "the barrier to the ligand's uptake, from the lowest earlier minimum, in eV", "methods_and_checks": ["Plane-wave PAW DFT on slabs in the DFT code, with no zero-point terms. A learned potential proposed the structures, r²SCAN+rVV10 converged them, and any other method is a single point on those. This sort of step hasn't been checked against measurements. In a related check of 14 measured bonds of H, O, Cl and I atoms to metals, r²SCAN+rVV10 overbound by a mean 12% (28% in the four with a halogen), where RPBE erred by 5%. The methods' agreement is therefore also counted without them. Each member's path starts from just one arrangement. So a difference of several tenths of an eV, or as much as a barrier itself, may only reflect the side from which the ligand comes, or a missed path."], "members": [{"member": "1", "note": "Its own record lists a doubt. The barrier's saddle is that of the approach across the terrace, with the new bond's atoms still 3.9 Å apart. Its path ends 0.64 eV above the lowest adsorbed product found.", "r²SCAN+rVV10": 0.15, "rev-vdW-DF2": 0.11, "RPBE": 0.04}, {"member": "2", "note": "Its own record lists a doubt. It counts from a form of the surface 0.11 eV below the prepared one. At the barrier's saddle another adsorbed F moves most.", "r²SCAN+rVV10": 0.5, "rev-vdW-DF2": 0.45}, {"member": "3", "note": "Its own record lists a doubt. Its saddle is very loose, or another motion's. The barrier's saddle is that of the approach across the terrace, with the new bond's atoms still 4.0 Å apart. The new bond forms over another saddle than the barrier's, which r²SCAN+rVV10 puts at +0.10 eV from the surface before the step.", "r²SCAN+rVV10": 0.15, "rev-vdW-DF2": 0.09, "RPBE": 0.01}]}, {"quantity": "the reaction energy of the ligand's uptake, to the lowest adsorbed product found, in eV", "methods_and_checks": ["Plane-wave PAW DFT on slabs in the DFT code, with no zero-point terms. A learned potential proposed the structures, r²SCAN+rVV10 converged them, and any other method is a single point on those. This sort of step hasn't been checked against measurements. In a related check of 14 measured bonds of H, O, Cl and I atoms to metals, r²SCAN+rVV10 overbound by a mean 12% (28% in the four with a halogen), where RPBE erred by 5%. The methods' agreement is therefore also counted without them."], "members": [{"member": "1", "note": "Its own record lists a doubt.", "r²SCAN+rVV10": -0.67, "rev-vdW-DF2": -0.71, "RPBE": -0.69}, {"member": "2", "note": "Its own record lists a doubt. It counts from a form of the surface 0.11 eV below the prepared one.", "r²SCAN+rVV10": 0.39, "rev-vdW-DF2": 0.4}, {"member": "3", "note": "Its own record lists a doubt.", "r²SCAN+rVV10": -0.2, "rev-vdW-DF2": -0.16, "RPBE": -0.1}]}, {"quantity": "the desorption energy of the lowest adsorbed product found, in eV", "methods_and_checks": ["Plane-wave PAW DFT on slabs in the DFT code, with no zero-point terms. A learned potential proposed the structures, r²SCAN+rVV10 converged them, and any other method is a single point on those. This sort of step hasn't been checked against measurements. In a related check of 14 measured bonds of H, O, Cl and I atoms to metals, r²SCAN+rVV10 overbound by a mean 12% (28% in the four with a halogen), where RPBE erred by 5%. The methods' agreement is therefore also counted without them."], "members": [{"member": "1", "note": "Its own record lists a doubt.", "r²SCAN+rVV10": 6.15, "rev-vdW-DF2": 6.08, "RPBE": 4.71}, {"member": "2", "note": "Its own record lists a doubt.", "r²SCAN+rVV10": 5.72, "rev-vdW-DF2": 5.22}, {"member": "3", "note": "Its own record lists a doubt.", "r²SCAN+rVV10": 7.09, "rev-vdW-DF2": 6.42, "RPBE": 4.38}]}, {"quantity": "the reaction energy, to the product in the gas, in eV", "methods_and_checks": ["Plane-wave PAW DFT on slabs in the DFT code, with no zero-point terms. A learned potential proposed the structures, r²SCAN+rVV10 converged them, and any other method is a single point on those. This sort of step hasn't been checked against measurements. In a related check of 14 measured bonds of H, O, Cl and I atoms to metals, r²SCAN+rVV10 overbound by a mean 12% (28% in the four with a halogen), where RPBE erred by 5%. The methods' agreement is therefore also counted without them."], "members": [{"member": "1", "note": "Its own record lists a doubt.", "r²SCAN+rVV10": 5.48, "rev-vdW-DF2": 5.37, "RPBE": 4.01}, {"member": "2", "note": "Its own record lists a doubt. It counts from a form of the surface 0.11 eV below the prepared one.", "r²SCAN+rVV10": 6.11, "rev-vdW-DF2": 5.62, "RPBE": 4.05}, {"member": "3", "note": "Its own record lists a doubt.", "r²SCAN+rVV10": 6.89, "rev-vdW-DF2": 6.26, "RPBE": 4.27}], "agreement": {"margin": 0.03, "all methods but RPBE": {"on_each_member's_sign": {"agree": 3, "disagree": 0}, "on_each_pair's_order": {"agree": 3, "disagree": 0}}, "all methods": {"on_each_member's_sign": {"agree": 3, "disagree": 0}, "on_each_pair's_order": {"agree": 3, "disagree": 0}}, "rev-vdW-DF2 against r²SCAN+rVV10": {"on_each_member's_sign": {"agree": 3, "disagree": 0}, "on_each_pair's_order": {"agree": 3, "disagree": 0}, "mean_difference": -0.41, "mean_absolute_difference_as_percent_of_the_mean_size": 6.7, "mean_absolute_difference_in_changes_between_members_as_percent_of_their_mean_size": 36.9}, "RPBE against r²SCAN+rVV10": {"on_each_member's_sign": {"agree": 3, "disagree": 0}, "on_each_pair's_order": {"agree": 3, "disagree": 0}, "mean_difference": -2.05, "mean_absolute_difference_as_percent_of_the_mean_size": 33.3, "mean_absolute_difference_in_changes_between_members_as_percent_of_their_mean_size": 81.6}}}]}